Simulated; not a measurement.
{"formula": "Cs3PmTm2S6", "space_group": "C2/m", "property": "Bader charges", "method": {"name": "r²SCAN+rVV10, with Bader's analysis of the density", "program": "our DFT code", "known_error": "In our tests on ten compounds of lanthanides with 4f in the core, our DFT code's charge on the lanthanide was 0.03 to 0.08 e higher than VASP's, and no other element's differed by more."}, "notes": ["A Bader charge is not an oxidation state: in a salt it's usually smaller, and in an alloy it also counts how the atoms share the space.", "Our own script averages the atoms' charges, and gives any maximum of the density on a bond between two like atoms of a non-metal or metalloid to those atoms.", "The remaining notes are on the crystal's structure and ground state.", "Pm and Tm are calculated as trivalent, with their 4f electrons held in the core, so those moments and levels are left out. Their PAW files are pslibrary's, regenerated with an added f projector that was set by agreement with VASP.", "Tm's empty 4f level may really lie below the conduction band, and narrow the gap.", "The gap in r²SCAN+rVV10 is usually too narrow, unless a real 4f level lies inside it."], "structure": {"cell": {"a": 7.025, "b": 12.167, "c": 8.354, "beta": 106.29}, "sites": [["Cs", "2a", 0, 0, 0], ["Cs", "4g", 0, 0.3353, 0], ["Pm", "2d", 0, 0.5, 0.5], ["Tm", "4h", 0, 0.1668, 0.5], ["S", "4i", 0.2167, 0, 0.6821], ["S", "8j", 0.2331, 0.328, 0.6831]], "relaxed_in": "r²SCAN+rVV10", "starting_structure": "a calculated one from the Alexandria database"}, "values": {"mean_charges_e": {"Cs": 0.78, "Pm": 1.96, "Tm": 1.99, "S": -1.38}, "mean_basin_volumes_Å3": {"Cs": 34.8, "Pm": 18.5, "Tm": 14.7, "S": 31.7}}, "ground_state": {"method": "r²SCAN+rVV10", "program": "our DFT code", "energy_above_hull_meV_per_atom": 7, "magnetic_order_without_4f_moments": "none"}, "run_times": {"this_property": ["Our DFT code, r²SCAN+rVV10 single point with Bader charges (12 atoms, 108 k-points): 8 s on 16 vCPUs (AMD EPYC)."]}}